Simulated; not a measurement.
{"step": "SiCl2F2* → SiCl2F* + F*", "face": "Mo₃Si(110)", "about": "Part of a network of reactions for the thermal atomic layer deposition of Mo3Si on itself. The slab was cut from the crystal at rev-vdW-DF2's lattice (a = 4.891 Å), and is 6.7 Å thick, with its lowest 44% of atoms held and Si outermost. In rev-vdW-DF2 it had the lowest surface energy of 15 endings of 5 low-index faces that aren't polar, each in its smallest cell, at chemical potentials midway between those of the film's equilibria with its two neighbouring solids. In rev-vdW-DF2's tests of this slab with Cl, CO and an adatom, a finer k-mesh than the energies' moved an energy of adsorption by up to 0.008 eV (0.5%), a wider cell (where the site was the same) by 0.005 eV (0.3%), and more held layers by 0.05 eV (3.1%), where the percentages are of those energies' mean size.", "method": "Plane-wave PAW DFT in our DFT code. rev-vdW-DF2 made the structures and vibrations, from starts that learned potentials proposed, and r²SCAN+rVV10, optB88-vdW and RPBE are single points on those structures. optB88-vdW is close kin to rev-vdW-DF2, so their agreement shows little, and RPBE has no dispersion, so it binds large fragments too weakly. A star marks what is adsorbed. Each fragment is alone in its cell on a clean face, where a film that grows is crowded and rough. Energies are electronic, with no zero-point energy unless they say so. The slab is Mo48Si24, with its lowest 32 atoms held, in a cell of 1.35 nm² by 25 Å, with a dipole correction. Its k-mesh is 2×2 shifted for structures and 3×3 shifted for energies, which are extrapolated from a Gaussian smearing of 0.2 eV. Each energy had a search for lower electronic states. rev-vdW-DF2's also tested for a magnet, and the other methods have spin only where it found one. Wavenumbers are with the slab held still, so by the reduced mass the stretch of a bond to one of its atoms is too low, by up to about half where that atom is much the lighter. Reactants and products are each at their lowest found, and apart, from runs that aren't among those timed here. For a metal complex that any cycle doses, a whole silane, H2, O2, O3 and N2O, that is only among the forms in which it lands from the gas. Free molecules and solids were relaxed in rev-vdW-DF2 too, in cells and meshes of their own, and each method has one cutoff for them and the slab. Atoms count as bonded within 1.22 times the sum of their covalent radii plus 0.1 Å, and hollows of different stacking aren't told apart.", "search": "The learned potential PET-MAD began 18 scans and 40 guesses with the bonds half made, and refined the lowest, which it also tried at 24 other places. Another learned potential climbed from 32 copies of the lowest tops. DFT tried 2 of the lowest paths, and a lower one may exist. Moves between sites and conformers are taken to be faster than the step. One calculator jumped between all these structures, which is the likely cause of any warning on its trajectory's energy.", "known_errors": ["Against 15 barriers of small molecules on Ru, Rh, Ir and NiAl, derived from measurements (three are those of functionals that match molecular beams, one of them RPBE), the mean absolute error was 0.41 eV (46% of the mean size) in rev-vdW-DF2, 0.50 (55%) in r²SCAN+rVV10, 0.35 (39%) in optB88-vdW and 0.16 (18%) in RPBE. On average rev-vdW-DF2 put the 7 from the gas 0.56 eV (77%) too low, the 5 splittings on the surface 0.29 eV (31%) too low and the 3 recombinations 0.28 eV (22%) too high. In rev-vdW-DF2, 29 differences between them of over 0.2 eV (0.87 on average) were 58% off, and 86% had the right sign. So rev-vdW-DF2 missed our pass mark (0.2 eV and 25%, with differences under 50% off and 85% right in sign). RPBE met it. Trends between faces are barely tested. No measured case had a halogen, a precursor or a large ligand, or was on Mo or a silicide.", "A random 162 steps were searched again on PET-MAD alone, about three times as hard and from another seed. In rev-vdW-DF2 its top was over 0.1 eV lower (about 14% of a typical barrier) in 24, and that much higher in 11. Only 10 of the lower ones were converged saddles that lead to the products, and those were at most 0.5 eV lower.", "As a test of the program alone, VASP made r²SCAN+rVV10 single points on the same structures for 1099 steps of smaller fragments without spin. Its barriers differed from our DFT code's by a mean 0.004 eV (0.6% of their mean size), and by at most 0.03."], "outcome": "The top is a saddle that was converged on DFT's forces, with a negative curvature along its mode. DFT relaxations from its two sides gave the structures before and after it. Those could stop at 0.05 eV/Å, so either may be a shelf and no true minimum. It's the highest point of a path of several stages, not all of which DFT followed. The reactants are still whole on both sides of this saddle, so it only changes how they're bound. A further search went on from there towards the products, and its top lies 0.08 eV lower in rev-vdW-DF2.", "top_above_the_reactants_eV": {"rev-vdW-DF2": 0.32, "r²SCAN+rVV10": 0.34, "optB88-vdW": 0.36, "RPBE": 0.65, "range": "0.33 eV, 79% of their mean size (0.04 eV without RPBE)"}, "top_above_the_free_molecule_eV": {"rev-vdW-DF2": -0.03, "r²SCAN+rVV10": -0.05, "optB88-vdW": -0.08, "RPBE": 0.86, "range": "0.94 eV, 369% of their mean size (0.05 eV without RPBE)", "signs": "differ, but only by RPBE's"}, "reaction_energy_eV": {"rev-vdW-DF2": -0.82, "r²SCAN+rVV10": -0.62, "optB88-vdW": -0.77, "RPBE": -0.54, "range": "0.28 eV, 41% of their mean size (0.20 eV without RPBE)", "signs": "agree"}, "rates": {"about": "By transition-state theory, at kT/h over the highest in free energy of the top and the two sides, with no tunnelling, diffusion or count of equivalent paths. Where two fragments meet, a constant is per site, and is to be multiplied by both coverages. The adsorbate's atoms vibrate harmonically on a rigid slab, with imaginary modes and those under 50 cm⁻¹ raised to that, which understates the entropy of what is loosely bound.", "°C": [200, 300, 400], "forward": {"rev-vdW-DF2_zero_point_change_to_the_top_eV": -0.02, "rev-vdW-DF2_prefactor_over_the_top_at_300_°C_per_s": "6.4e+11", "log10_rate_constant_per_s": {"rev-vdW-DF2": [8.6, 9.2, 9.6], "r²SCAN+rVV10": [8.4, 9.0, 9.4], "optB88-vdW": [8.2, 8.8, 9.3], "RPBE": [5.2, 6.3, 7.2], "range": [3.4, 2.9, 2.4], "range_without_RPBE": [0.4, 0.4, 0.3]}}, "backward": {"rev-vdW-DF2_zero_point_change_to_the_top_eV": 0.02, "rev-vdW-DF2_prefactor_over_the_top_at_300_°C_per_s": "3.1e+12", "log10_rate_constant_per_s": {"rev-vdW-DF2": [0.2, 2.4, 3.9], "r²SCAN+rVV10": [2.0, 3.9, 5.1], "optB88-vdW": [0.3, 2.4, 3.9], "RPBE": [-0.3, 1.9, 3.5], "range": [2.3, 2.0, 1.6], "range_without_RPBE": [1.8, 1.5, 1.2]}}, "from_the_gas": {"about": "Of an ideal gas that is trapped at every collision, and then either leaves or takes this step, on 15 sites a nm².", "collisions_per_site_and_s_at_10_Pa": [6900.0, 6300.0, 5800.0], "log10_chance_per_collision": {"rev-vdW-DF2": [-4.3, -4.2, -4.1], "r²SCAN+rVV10": [-4.1, -4.0, -3.9], "optB88-vdW": [-3.7, -3.7, -3.7], "RPBE": [-13.8, -12.0, -10.7], "range": [10.1, 8.3, 7.0], "range_without_RPBE": [0.6, 0.5, 0.4]}}}, "in_rev-vdW-DF2": {"apart": {"SiCl2F2*": "no bond to the slab", "F*": "F to 1 Si", "SiCl2F*": "Si to 1 Mo; Cl to 1 Mo"}, "along_the_path": {"before": {"eV_against_the_top_on_the_structures_mesh": -0.3, "parting_F1–Si2_Å": 1.58, "bonded": "no bond to the slab"}, "top": {"eV_against_the_top_on_the_structures_mesh": 0.0, "parting_F1–Si2_Å": 1.63, "bonded": "Si to 1 Si; Cl to 1 Mo"}, "after": {"eV_against_the_top_on_the_structures_mesh": -0.95, "parting_F1–Si2_Å": 1.6, "bonded": "Si to 1 Si; Cl to 1 Mo (×2)"}}, "at_the_top": {"bonds_to_the_slab_Å": {"Si2–Si(s)": [2.87], "Cl4–Mo(s)": [2.7]}, "own_bonds_Å": {"F1–Si2": 1.63, "Si2–F3": 1.6, "Si2–Cl4": 2.13, "Si2–Cl5": 2.06}, "bader_charge_e": -0.28, "bader_charges_e": {"F1": -0.87, "Si2": 2.85, "F3": -0.84, "Cl4": -0.71, "Cl5": -0.72}, "work_function_eV": {"clean": 4.7, "with_it": 4.97}, "d_band_centre_of_the_bonded_atoms_when_clean_eV": -0.28, "largest_move_of_a_slab_atom_Å": 0.09, "wavenumbers_cm-1": "87i 32 45 63 84 99 140 176 222 291 309 406 539 763 835", "structure_Å": "F1 0.00 0.00 2.05; Si2 -1.18 -0.95 2.64; F3 -1.21 -0.36 4.13; Cl4 -3.17 -0.33 2.16; Cl5 -0.72 -2.91 3.07; Si(s) -1.38 -2.01 -0.02; Mo(s) -3.02 -0.02 -0.51"}}, "notes": ["SiCl2F2* is taken as it lands from the gas, with no full bond from its Si to the slab. A form with one may be much lower, and may be the one in which it lands on another face.", "In RPBE the reactant lies above the free molecule at this structure, so that method's rates here mean little."], "run_times": ["a search for a fragment's poses with the learned potential PET-MAD (77 atoms): 513 s on 16 vCPUs (AMD EPYC).", "a search for a step's saddles with the learned potential PET-MAD, 2 runs (77 atoms): 1,261 to 2,480 s each on 16 vCPUs (AMD EPYC).", "rev-vdW-DF2 search for a saddle and its ends in our DFT code, with the learned potential PET-MAD choosing the steps, 3 runs (77 atoms): 527 to 857 s each on 16 vCPUs (AMD EPYC).", "rev-vdW-DF2 relaxation of a slab in our DFT code (72 atoms): 31 s on 16 vCPUs (AMD EPYC).", "rev-vdW-DF2 single point on a slab in our DFT code, with a search for lower electronic states, 3 runs (72 to 77 atoms): 15 to 307 s each on 16 vCPUs (AMD EPYC).", "r²SCAN+rVV10 single point on a slab in our DFT code, with a search for lower electronic states, 2 runs (72 to 77 atoms): 108 to 191 s each on 16 vCPUs (AMD EPYC).", "optB88-vdW single point on a slab in our DFT code, with a search for lower electronic states, 2 runs (72 to 77 atoms): 43 to 83 s each on 16 vCPUs (AMD EPYC).", "RPBE single point on a slab in our DFT code, with a search for lower electronic states, 2 runs (72 to 77 atoms): 35 to 52 s each on 16 vCPUs (AMD EPYC).", "searches for saddles and their ends with a learned potential, and not DFT (77 atoms): 21 s on one shared H100.", "rev-vdW-DF2 force constants of an adsorbate by finite differences in our DFT code (77 atoms): 640 s on 16 vCPUs (AMD EPYC)."]}